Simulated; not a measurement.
{"fragment": "SiHCl3", "formula": "SiHCl3", "covered_by": "CH2CHCH2*, 7 in the cell, or 6.3 a nm²", "face": "CoSi₂(111)", "about": "Part of a network of reactions for the thermal atomic layer deposition of CoSi2 on itself. The slab was cut from the crystal at rev-vdW-DF2's lattice (a = 5.349 Å), and is 10.7 Å thick, with its lowest 50% of atoms held and Si outermost. In rev-vdW-DF2 it had the lowest surface energy of 18 endings of 9 low-index faces that aren't polar, each in its smallest cell, at chemical potentials midway between those of the film's equilibria with its two neighbouring solids. In rev-vdW-DF2's tests of this slab with Cl, CO and an adatom, a finer k-mesh than the energies' moved an energy of adsorption by up to 0.02 eV (1.6%), a wider cell (where the site was the same) by 0.01 eV (1.2%), and more held layers by 0.09 eV (7.5%), where the percentages are of those energies' mean size.", "method": "Plane-wave PAW DFT in our DFT code. rev-vdW-DF2 made the structures and vibrations, from starts that learned potentials proposed, and r²SCAN+rVV10, optB88-vdW and RPBE are single points on those structures. optB88-vdW is close kin to rev-vdW-DF2, so their agreement shows little. RPBE has no dispersion, so it binds large fragments too weakly, to the slab and to each other. A star marks what is adsorbed. Energies are electronic, with no zero-point energy unless they say so. PET-MAD ran with D3 dispersion. The slab is Co36Si72, with its lowest 54 atoms held, in a cell of 1.12 nm² by 30 Å, with a dipole correction. Its k-mesh is 2×2 shifted for structures and 3×3 shifted for energies, which are extrapolated from a Gaussian smearing of 0.2 eV. Each energy had a search for lower electronic states. rev-vdW-DF2's also tested for a magnet, and the other methods have spin only where it found one. In a bond or a structure the slab's atoms are marked (s) and the layer's (l), and z is from the slab's highest atom under the layer alone. Atoms count as bonded within 1.22 times the sum of their covalent radii plus 0.1 Å, and hollows of different stacking aren't told apart. Wavenumbers are with the slab held still, so by the reduced mass the stretch of a bond to one of its atoms is too low, by up to about half where that atom is much the lighter. The layer is held still too, so the stretch of a heavy atom's bond to one of its light atoms can be several times too low. The layer's copies are spectators, and whatever the equation names is added to them. Every structure has that same count, which stay whole on the slab but are arranged anew, and its energy is taken against the layer alone, as its own search arranged it, which needn't be the lowest way. What is added can squeeze the spectators into the rest of a small cell, which can cost more than on a wide face at this coverage. Only a metal atom that is added, bare or in a complex, may bond to spectators, and not if one of its ligands is their like. Any other bond to one counts as another species, and so as another step. Whether such a layer would form, or last at a process's temperature, isn't tested here.", "the_layer_alone_in_rev-vdW-DF2": {"copies_by_their_bonds": {"C to 1 Si": 5, "C to 1 Co; C to 1 Si (×2)": 2}, "it_rebuilds_the_face": "It moves atoms of the slab by up to about 0.9 Å."}, "known_errors": ["Against 9 binding energies of H, O and small molecules on Ru, Rh and Ir, derived from measurements, the mean absolute error was 0.33 eV (29% of the mean size) in rev-vdW-DF2, 0.49 (43%) in r²SCAN+rVV10, 0.33 (29%) in optB88-vdW and 0.29 (25%) in RPBE. In rev-vdW-DF2, all of them were too strong. RPBE's error is mostly that of NH₃ and two alkanes, which it binds too weakly or not at all. In rev-vdW-DF2, 7 differences between them of over 0.2 eV (0.61 on average) were 25% off, and 100% had the right sign. So rev-vdW-DF2 missed our pass mark (0.2 eV and 25%, with differences under 50% off and 85% right in sign). Trends between faces are barely tested. No measured case had a halogen, a precursor or a large ligand, or was on Mo or a compound.", "That check is of clean faces. Among spectators only two values were checked, water's binding among O on Ru and CO's barrier to burning among O on Rh (with 0.44 of a layer, against the measured 0.5), and the mean absolute error was 0.18 eV (20% of the mean size) in rev-vdW-DF2, 0.33 (37%) in r²SCAN+rVV10, 0.18 (21%) in optB88-vdW and 0.27 (30%) in RPBE. These are too few for a pass.", "A lower arrangement may exist. A fragment that is no step's reactant has seldom had such a start.", "Of 161 random states and tops on covered faces, a search twice as long from another seed found one lower by over 0.1 eV for 29 (18%), by 1.12 eV at most, and only a higher one for 25. It found one for 1 of the 2 that had none.", "In 14 random cases with no spin in the narrower cells, VASP's r²SCAN+rVV10 gave the saddles' heights over their two ends within 0.008 eV of this program's on average (1.0% of their mean size), and 0.04 eV at worst."], "search": "The learned potential PET-MAD relaxed 112 starts, and then 64 changes to the lowest. The starts brought the free molecule down onto the layer or into a hole in it, or took its poses from the clean face, so a lower form may lie behind a barrier. Some were set aside, as two spectators came within bonding distance (19 starts); a spectator broke up (3 starts); one of the slab's atoms left its site (2 starts). Another learned potential relaxed the lowest again. DFT relaxed 5 of the proposed structures.", "reaction": "SiHCl3(g) → SiHCl3*", "its_energy_eV": {"covered": {"rev-vdW-DF2": -0.43, "r²SCAN+rVV10": -0.44, "optB88-vdW": -0.59, "RPBE": 0.19, "range": "0.78 eV, 189% of their mean size (0.16 eV without RPBE)", "signs": "differ, but only by RPBE's"}, "clean": {"rev-vdW-DF2": -0.39, "r²SCAN+rVV10": -0.41, "optB88-vdW": -0.5, "RPBE": 0.22}}, "rise_from_the_clean_face_eV": {"rev-vdW-DF2": -0.04, "r²SCAN+rVV10": -0.03, "optB88-vdW": -0.09, "RPBE": -0.03, "range": "0.06 eV, of values near zero (0.06 eV without RPBE)", "signs": "too near zero to tell"}, "in_rev-vdW-DF2": {"bonded": "it lies clear of the slab", "bonded_on_the_clean_face": "no bond to the slab", "bonds_to_the_slab_Å": "none, and the nearest contact is 4.60 Å", "own_bonds_Å": {"Cl1–Si2": 2.05, "Si2–H3": 1.47, "Si2–Cl4": 2.04, "Si2–Cl5": 2.05}, "bader_charge_e": -0.0, "bader_charges_e": {"Cl1": -0.73, "Si2": 2.8, "H3": -0.61, "Cl4": -0.73, "Cl5": -0.73}, "work_function_eV": {"the_layer_alone": 4.17, "with_it": 4.39}, "wavenumbers_cm-1": "20 25 31 34 41 44 164 168 238 465 557 568 747 760 2261", "to_the_nearest_spectators_Å": ["H3–H(l) 2.15", "Cl1–H(l) 2.89", "Cl5–H(l) 3.06"], "structure_Å": "Cl1 0.00 0.00 6.19; Si2 1.48 1.29 5.59; H3 1.92 0.92 4.23; Cl4 3.03 1.16 6.91; Cl5 0.73 3.20 5.57; H(l) 2.27 0.42 2.17; H(l) -1.96 1.08 4.37; H(l) 1.92 4.83 3.27"}, "notes_on_the_results": {"doubts": ["SiHCl3*, with the layer, moves an atom of the slab by about 0.92 Å, so it doesn't simply lie on the face as that was cut."]}, "run_times": ["a search for a fragment's layers with the learned potential PET-MAD (196 atoms): 9,457 s on 16 vCPUs (AMD EPYC).", "anneals by molecular dynamics, and relaxations with a learned potential, and not DFT (164 atoms): 122 s on one shared H100.", "relaxations with a learned potential, and not DFT, 2 runs (164 to 169 atoms): 2 s each on one shared H100.", "rev-vdW-DF2 relaxation of a slab in our DFT code, 9 runs (164 to 169 atoms): 166 to 852 s each on 16 vCPUs (AMD EPYC, Intel Xeon).", "rev-vdW-DF2 single point on a slab in our DFT code, with a search for lower electronic states, 3 runs (164 to 169 atoms): 62 to 573 s each on 16 vCPUs (AMD EPYC, Intel Xeon).", "a search for a fragment's poses with the learned potential PET-MAD (113 atoms): 475 s on 16 vCPUs (AMD EPYC).", "a search for a fragment's poses among spectators with the learned potential PET-MAD (169 atoms): 1,950 s on 16 vCPUs (AMD EPYC).", "r²SCAN+rVV10 single point on a slab in our DFT code, with a search for lower electronic states, 2 runs (164 to 169 atoms): 289 to 447 s each on 16 vCPUs (AMD EPYC).", "optB88-vdW single point on a slab in our DFT code, with a search for lower electronic states, 2 runs (164 to 169 atoms): 65 to 96 s each on 16 vCPUs (AMD EPYC).", "RPBE single point on a slab in our DFT code, with a search for lower electronic states, 2 runs (164 to 169 atoms): 72 to 88 s each on 16 vCPUs (AMD EPYC).", "rev-vdW-DF2 force constants of an adsorbate by finite differences in our DFT code (169 atoms): 539 s on 16 vCPUs (AMD EPYC)."]}